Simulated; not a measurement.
{"film": "amorphous In–Ga–Zn oxide (In:Ga:Zn = 10:1:1)", "defect": "one added H", "method": "Plane-wave PAW DFT in VASP 6.6.1, with the potentials In_d, Ga_d_GW, Zn, O and H, at 450 eV, in a periodic amorphous cell of about 72 metal atoms, made self-consistent at the one k-point (¼, ¼, ¼). Each run begins with a rough one in PBEsol, which in a charged cell gives a BRMIX warning, as it starts from neutral atoms. Every run is a single point at a structure that r²SCAN relaxed in our DFT code, in a cell that a learned potential had quenched. A defect's structure is a minimum from a search about one site. It needn't be the lowest there, nor its charge the stable one. The cell has one defect for about 100 O, and a uniform background cancels any charge. Its O are matched to the perfect film's by the least movement, which also names any vacant site, and a distance from the defect is from the nearest of that site and its H. r²SCAN and LAK are meta-GGAs, and HSE06 is a screened hybrid. A quadrupole coupling, as NMR sees it, is C_Q = eQV_zz/h, where V_zz is the largest principal value in size of the electric field gradient at the nucleus, with the atoms at rest and no spin. η is that tensor's asymmetry, from 0 to 1, and near 1 the sign of C_Q means little. Q is 2.85783 for ²H, −25.58 for ¹⁷O, 772 for ¹¹⁵In, 107 for ⁷¹Ga and 122 for ⁶⁷Zn, in mb (Pyykkö, Mol. Phys. 116, 1328, 2018), the last good to 8%. The cores are frozen, so their polarisation is left out. The atoms described are any H, any hydroxyl's O, the nearest metal to any H on metal and, where electrons are trapped, the nearby metal or pair of metals whose spheres gain most s electrons in r²SCAN. Beside an H, those must also match the metals that hold the electrons in our DFT code. If that leaves no O or no metal, the most changed one is added, which is that within 4 Å whose 1s level the defect moves most, up or down. In, Ga and Zn count as bonded to O within 2.65, 2.35 and 2.5 Å, and to H within 2.45, 2.2 and 2.25, and H to O within 1.3.", "film's_making": "The film is modelled by 7 cubic, periodic and stoichiometric cells of 177 atoms, with no surface and no hydrogen of their own. A learned potential cooled each from a melt, at 30 K/ps from 1,900 to 700 K, at no pressure. Most compositions were cooled more slowly, but those like this one then tend to crystallise. 1 more of this film's cells was dropped for beginning to crystallise. r²SCAN relaxed the cells to zero pressure, though a cube keeps a shear stress of about 1 GPa, and aged them: it put a vacancy (neutral, and +2) or a proton at each O, or a hydride beside each metal atom, relaxed, undid that and relaxed again, and kept any form that was over 0.04 eV lower with no O–O or metal–metal bond. A wider search can still find lower ones. A sputtered or ALD film isn't made so, and its structure may differ.", "known_errors": "Against PySCF's r²SCAN with all electrons in 11 small molecules, the gradients at In, Ga and Zn were on average 10 to 12% too small with the usual potentials, and 2 to 4% with semicore ones, which free the next s and p shells. With either they were about 4% too small at O, and 3% too large at H. In four cells of amorphous InGaZnO₄, semicore potentials raised In's by 10%, Ga's by 9% and Zn's by 4%. No value here is corrected for that. In five defects' cells with the usual potentials, a cutoff of 600 eV or four k-points moved an element's in r²SCAN by under 1% on average. No larger cell was tried, and no second code has repeated a film.", "lab_check": "Against seven measured couplings of Zn, Ga and O in crystalline oxides and hydroxides, r²SCAN's median miss was 20%, which misses our bar of 15%, LAK's 20% and HSE06's 18%. r²SCAN's were 20 to 26% too small at three Ga, 43% at the one Zn, and up to 17% too large at three O. With semicore potentials, which we tried afterwards, its median miss was 18%. We found none at In or H, or in a film.", "series": "Quadrupole couplings: added H atoms in amorphous In–Ga–Zn oxide (In:Ga:Zn = 10:1:1)", "cell": {"name": "cell 6, site 79", "atoms_with_no_defect": "In60 Ga6 Zn6 O105", "side_Å": 13.31, "film's_density_g/cm³": 6.57}, "charge": "+1", "hydrogen_is": "a hydroxyl", "atoms_within_4_Å_of_the_defect_or_described_below,_by_their_numbers_in_this_cell,_xyz_in_Å": "H 177: 0.00 0.00 0.00; O 126: 0.69 0.19 -0.65; O 94: -1.33 -1.65 -0.15; O 88: 1.14 -1.20 1.83; In 55: 2.34 -0.97 0.13; In 26: 1.03 2.34 -0.20; O 79: -1.16 2.28 -0.36; In 39: -0.21 -1.70 -1.94; O 174: 0.55 1.72 1.89; In 9: -0.82 -2.05 1.79; In 46: -1.58 1.82 1.98; O 108: -1.87 -0.38 2.61; O 149: 1.52 -2.64 -1.16; In 1: -2.19 1.53 -2.04; O 82: 0.48 -0.33 -3.36; In 50: 1.72 0.40 3.10; O 137: 2.70 2.32 -1.38; O 134: 3.95 0.34 0.30; O 173: -2.20 -2.02 -2.65", "about_this_form": ["The film doesn't go back once this defect is undone, so its changes include a lasting rearrangement."], "nuclei": [{"nucleus": "²H of atom 177", "is": "a hydroxyl's H", "neighbours_(and_how_many_O_each_metal_has)": "nearest O at 0.970 and 2.13 Å; its O has In at 2.16 Å (6 O), In at 2.22 Å (5 O), In at 2.46 Å (6 O)", "C_Q_MHz": {"r²SCAN": 0.284, "LAK": 0.284, "HSE06": 0.286}, "η": {"r²SCAN": 0.04, "LAK": 0.04, "HSE06": 0.04}}, {"nucleus": "¹⁷O of atom 126", "is": "a hydroxyl's O", "neighbours_(and_how_many_O_each_metal_has)": "In at 2.16 Å (6 O), In at 2.22 Å (5 O), In at 2.46 Å (6 O); H at 0.970 Å", "from_the_defect_Å": 0.97, "in_the_perfect_film": "Ga at 2.00 Å (5 O), In at 2.09 Å (5 O), In at 2.15 Å (5 O), In at 2.36 Å (6 O)", "moved_from_there_Å": 0.49, "in_the_perfect_film_in_r²SCAN": {"C_Q_MHz": 1.65, "η": 0.17}, "C_Q_MHz": {"r²SCAN": -5.73, "LAK": -6.11, "HSE06": -5.67}, "η": {"r²SCAN": 0.28, "LAK": 0.23, "HSE06": 0.31}}, {"nucleus": "¹¹⁵In of atom 39", "is": "the most changed metal within 4 Å", "neighbours": "O at 2.09, 2.12, 2.12, 2.13, 2.25 and 2.46 Å; nearest metal In at 3.10 Å", "from_the_defect_Å": 2.59, "in_the_perfect_film": "O at 2.10, 2.11, 2.14, 2.19, 2.25 and 2.36 Å; nearest metal Ga at 3.12 Å", "moved_from_there_Å": 0.15, "in_the_perfect_film_in_r²SCAN": {"C_Q_MHz": 170, "η": 0.56}, "C_Q_MHz": {"r²SCAN": 221, "LAK": 220, "HSE06": 231}, "η": {"r²SCAN": 0.27, "LAK": 0.26, "HSE06": 0.26}}], "other_atoms_within_4_Å": {"columns": "the atom (and its neighbours), its distance from the defect in Å, C_Q in MHz in the perfect film in r²SCAN, the same here in r²SCAN, LAK and HSE06, and η here in r²SCAN", "rows": ["O 94 (In3) 2.13 3.95 3.37 2.96 3.72 0.45", "O 88 (In4) 2.47 3.20 3.44 3.20 3.63 0.80", "In 55 (6 O, was 5 O) 2.54 177 139 136 -146 0.98", "In 26 (5 O) 2.57 298 346 340 366 0.52", "O 79 (In4) 2.58 -2.33 -2.31 -2.12 -2.42 0.51", "O 174 (In4) 2.61 -3.59 -3.56 -3.42 -3.68 0.83", "In 9 (5 O) 2.84 -108 108 104 113 0.60", "In 46 (6 O) 3.12 -178 -166 -164 -176 0.93", "O 108 (In3Zn) 3.24 2.06 2.07 1.95 2.27 0.87", "O 149 (In4) 3.26 3.50 4.13 3.86 4.41 0.21", "In 1 (4 O) 3.36 308 310 305 330 0.18", "O 82 (In2Ga) 3.41 4.33 5.06 4.72 5.29 0.88", "In 50 (5 O) 3.57 -166 175 173 181 0.69", "O 137 (In3, was In2Ga) 3.82 4.69 -5.18 -4.84 -5.49 0.89", "O 134 (In3) 3.97 4.94 5.11 4.67 5.44 0.38", "O 173 (In3) 3.99 3.41 3.15 2.93 3.29 0.44"]}, "run_times": ["r²SCAN ground state, with core levels and field gradients, in VASP, 2 runs (177 to 178 atoms): 537 to 793 s each on 16 vCPUs (AMD EPYC).", "LAK ground state, with core levels and field gradients, in VASP (178 atoms): 1,147 s on 16 vCPUs (AMD EPYC).", "HSE06 ground state, with core levels and field gradients, in VASP (178 atoms): 2,753 s on 16 vCPUs (AMD EPYC)."]}